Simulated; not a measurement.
{"material": "amorphous Sc₀.₆Sn₀.₄O₁.₇ on 4H-SiC", "family": "amorphous insulators on GaN and silicon carbide", "design": {"channel": "4H-SiC", "host": "Sc", "guest": "Sn", "share": 0.4, "nitrogen": 0}, "what": "one periodic stack of amorphous Sc₀.₆Sn₀.₄O₁.₇ and 4H-SiC(0001), with two interfaces", "formula": "Sc22Sn15C120H24O75Si120", "method": "Quenched from the melt with the learned potential PET-MAD, and partly relaxed in r²SCAN with the channel's inner planes held. The barriers use this stack's line-up, HSE06 edges for the channel, and dielectric-dependent PBE0 edges for the vibrating glass. The channel is two mirrored halves, whose backs are capped with hydrogen and face each other across a gap.", "check_against_measurements": {"summary": "Barriers for holes were compared with 18 photoemission values from three groups, mostly of simple oxides on GaN. A change of insulator within one group's values was 0.63 eV off, against 1.03 eV for predicting no change, but among the metal oxides alone it was hardly better than predicting no change. Barriers for electrons failed the same check (1.6 eV off, no better than no change), and oxynitrides, the interface's own dipole and the other properties are unchecked.", "properties": {"barrier for holes": {"bar": "missed, with an error in a change of 0.63 eV, where 0.5 was allowed and predicting no change gives 1.03", "least_change_taken_as_resolved": "0.65 eV"}}, "failed": {"barrier for electrons": "an error in a change of 1.63 eV, against a bar of 0.50 and 1.60 for predicting no change"}}, "known_limit": "Against 12 measured cases on GaN and SiC, ten of this method's conduction edges were within about 0.8 eV, as often high as low. MgO's was about 3 eV too low, and that of an oxide of Al and Ti 1.5 eV too high. So a change in the barrier for electrons between insulators was no better than predicting none.", "caveats": ["By our own rule, a cell is partly crystallised if its cations' strongest Bragg peak is over half a perfect crystal's. Glassy ones have 0.15 to 0.4 of it, and some lie between.", "The hybrid's gaps of these glasses can miss those of real films by about 2 eV either way. Silica's is 9.9 eV against a measured 8.9 (Afanas'ev and Stesmans, 2000), and MgO's barriers on GaN are 2.3 eV for holes and 0.1 for electrons, against a measured 1.2 and 2.8 (Supardan and colleagues, 2019)."], "quench_ps": 14.1, "partly_crystallised": false, "strongest_bragg_peak_of_the_cations": 0.48, "barriers_ev": {"electrons": null, "holes": null}, "r2scan_gap_at_one_k_point_ev": 0.04, "largest_force_left_ev_angstrom": 0.119, "structure_from_learned_potential": {"lattice_angstrom": [[9.228, 5.328, 0.0], [-9.228, 5.328, 0.0], [0.0, 0.0, 46.607]], "sites_fractional": [["Si", 0.0012, 0.5018, 0.5892], ["Si", 0.1651, 0.8342, 0.5885], ["Si", 0.0001, 0.0011, 0.5873], ["Si", 0.1669, 0.3339, 0.588], ["Si", 0.3344, 0.6676, 0.5883], ["Si", 0.3355, 0.1671, 0.5876], ["Si", 0.5011, 0.4997, 0.5887], ["Si", 0.6663, 0.8337, 0.5874], ["Si", 0.4989, 0.9979, 0.5882], ["Si", 0.6659, 0.3335, 0.5889], ["Si", 0.8297, 0.6687, 0.588], ["Si", 0.8357, 0.1716, 0.5879], ["C", 0.1676, 0.6682, 0.575], ["C", 0.3331, 0.0002, 0.5744], ["C", 0.168, 0.1676, 0.5745], ["C", 0.3336, 0.5, 0.5749], ["C", 0.4998, 0.8328, 0.5741], ["C", 0.5004, 0.3339, 0.5743], ["C", 0.6637, 0.6666, 0.5739], ["C", 0.8334, 0.0018, 0.5743], ["C", 0.6665, 0.167, 0.5749], ["C", 0.8334, 0.5013, 0.5753], ["C", 0.999, 0.8341, 0.5743], ["C", 0.0021, 0.3358, 0.5741], ["Si", 0.1667, 0.6669, 0.5345], ["Si", 0.3333, 1.0, 0.5342], ["Si", 0.167, 0.1669, 0.534], ["Si", 0.3334, 0.5001, 0.5344], ["Si", 0.4998, 0.8331, 0.534], ["Si", 0.5002, 0.3335, 0.5342], ["Si", 0.6658, 0.6664, 0.534], ["Si", 0.8332, 0.0003, 0.534], ["Si", 0.6666, 0.1668, 0.5344], ["Si", 0.8334, 0.5001, 0.5347], ["Si", 0.9998, 0.8333, 0.5341], ["Si", 0.0004, 0.3339, 0.5341], ["C", 0.1667, 0.5, 0.5206], ["C", 0.3333, 0.8333, 0.5206], ["C", 0.1667, 1.0, 0.5206], ["C", 0.3333, 0.3333, 0.5206], ["C", 0.5, 0.6667, 0.5206], ["C", 0.5, 0.1667, 0.5206], ["C", 0.6667, 0.5, 0.5206], ["C", 0.8333, 0.8333, 0.5206], ["C", 0.6667, 1.0, 0.5206], ["C", 0.8333, 0.3333, 0.5206], ["C", 0.0, 0.6667, 0.5206], ["C", 0.0, 0.1667, 0.5206], ["Si", 0.1667, 0.5, 0.4799], ["Si", 0.3333, 0.8333, 0.4799], ["Si", 0.1667, 1.0, 0.4799], ["Si", 0.3333, 0.3333, 0.4799], ["Si", 0.5, 0.6667, 0.4799], ["Si", 0.5, 0.1667, 0.4799], ["Si", 0.6667, 0.5, 0.4799], ["Si", 0.8333, 0.8333, 0.4799], ["Si", 0.6667, 1.0, 0.4799], ["Si", 0.8333, 0.3333, 0.4799], ["Si", 0.0, 0.6667, 0.4799], ["Si", 0.0, 0.1667, 0.4799], ["C", 0.1667, 0.6667, 0.4664], ["C", 0.3333, 0.0, 0.4664], ["C", 0.1667, 0.1667, 0.4664], ["C", 0.3333, 0.5, 0.4664], ["C", 0.5, 0.8333, 0.4664], ["C", 0.5, 0.3333, 0.4664], ["C", 0.6667, 0.6667, 0.4664], ["C", 0.8333, 0.0, 0.4664], ["C", 0.6667, 0.1667, 0.4664], ["C", 0.8333, 0.5, 0.4664], ["C", 0.0, 0.8333, 0.4664], ["C", 0.0, 0.3333, 0.4664], ["Si", 0.1667, 0.6667, 0.4259], ["Si", 0.3333, 0.0, 0.4259], ["Si", 0.1667, 0.1667, 0.4259], ["Si", 0.3333, 0.5, 0.4259], ["Si", 0.5, 0.8333, 0.4259], ["Si", 0.5, 0.3333, 0.4259], ["Si", 0.6667, 0.6667, 0.4259], ["Si", 0.8333, 0.0, 0.4259], ["Si", 0.6667, 0.1667, 0.4259], ["Si", 0.8333, 0.5, 0.4259], ["Si", 0.0, 0.8333, 0.4259], ["Si", 0.0, 0.3333, 0.4259], ["C", 1.0, 0.5, 0.4125], ["C", 0.1667, 0.8333, 0.4125], ["C", 0.0, 0.0, 0.4125], ["C", 0.1667, 0.3333, 0.4125], ["C", 0.3333, 0.6667, 0.4125], ["C", 0.3333, 0.1667, 0.4125], ["C", 0.5, 0.5, 0.4125], ["C", 0.6667, 0.8333, 0.4125], ["C", 0.5, 1.0, 0.4125], ["C", 0.6667, 0.3333, 0.4125], ["C", 0.8333, 0.6667, 0.4125], ["C", 0.8333, 0.1667, 0.4125], ["Si", 1.0, 0.5, 0.3719], ["Si", 0.1667, 0.8333, 0.3719], ["Si", 0.0, 0.0, 0.3719], ["Si", 0.1667, 0.3333, 0.3719], ["Si", 0.3333, 0.6667, 0.3719], ["Si", 0.3333, 0.1667, 0.3719], ["Si", 0.5, 0.5, 0.3719], ["Si", 0.6667, 0.8333, 0.3719], ["Si", 0.5, 1.0, 0.3719], ["Si", 0.6667, 0.3333, 0.3719], ["Si", 0.8333, 0.6667, 0.3719], ["Si", 0.8333, 0.1667, 0.3719], ["C", 0.1667, 0.6667, 0.3584], ["C", 0.3333, 0.0, 0.3584], ["C", 0.1667, 0.1667, 0.3584], ["C", 0.3333, 0.5, 0.3584], ["C", 0.5, 0.8333, 0.3584], ["C", 0.5, 0.3333, 0.3584], ["C", 0.6667, 0.6667, 0.3584], ["C", 0.8333, 0.0, 0.3584], ["C", 0.6667, 0.1667, 0.3584], ["C", 0.8333, 0.5, 0.3584], ["C", 0.0, 0.8333, 0.3584], ["C", 0.0, 0.3333, 0.3584], ["H", 0.1667, 0.6667, 0.3354], ["H", 0.3333, 0.0, 0.3354], ["H", 0.1667, 0.1667, 0.3354], ["H", 0.3333, 0.5, 0.3354], ["H", 0.5, 0.8333, 0.3354], ["H", 0.5, 0.3333, 0.3354], ["H", 0.6667, 0.6667, 0.3354], ["H", 0.8333, 0.0, 0.3354], ["H", 0.6667, 0.1667, 0.3354], ["H", 0.8333, 0.5, 0.3354], ["H", 0.0, 0.8333, 0.3354], ["H", 0.0, 0.3333, 0.3354], ["Si", 0.0008, 0.5023, 0.9993], ["Si", 0.168, 0.8354, 0.9988], ["Si", 0.9996, 0.0017, 0.9987], ["Si", 0.1676, 0.3357, 0.9995], ["Si", 0.3337, 0.6675, 0.9989], ["Si", 0.3364, 0.1687, 0.9998], ["Si", 0.502, 0.502, 0.0], ["Si", 0.6687, 0.8338, 0.999], ["Si", 0.5016, 1.0, 0.9996], ["Si", 0.6687, 0.3353, 0.0002], ["Si", 0.8327, 0.6677, 0.9989], ["Si", 0.834, 0.1674, 0.9991], ["C", 0.1679, 0.6693, 0.0132], ["C", 0.3342, 0.001, 0.0132], ["C", 0.1678, 0.168, 0.0127], ["C", 0.3335, 0.5014, 0.0134], ["C", 0.5007, 0.8333, 0.013], ["C", 0.5007, 0.3341, 0.0139], ["C", 0.6679, 0.6674, 0.0137], ["C", 0.8349, 0.0011, 0.0134], ["C", 0.6673, 0.1666, 0.0135], ["C", 0.835, 0.5025, 0.0134], ["C", 0.0012, 0.8355, 0.0127], ["C", 0.0014, 0.3355, 0.0132], ["Si", 0.1669, 0.6673, 0.0535], ["Si", 0.3334, 0.0001, 0.0536], ["Si", 0.1667, 0.1668, 0.0535], ["Si", 0.3332, 0.5004, 0.0536], ["Si", 0.5001, 0.8332, 0.0534], ["Si", 0.5, 0.3334, 0.0539], ["Si", 0.6671, 0.6669, 0.0537], ["Si", 0.8337, 0.0001, 0.0535], ["Si", 0.6668, 0.1663, 0.0537], ["Si", 0.8337, 0.5007, 0.0536], ["Si", 0.0001, 0.8337, 0.0533], ["Si", 0.0003, 0.3338, 0.0535], ["C", 0.1667, 0.5, 0.0674], ["C", 0.3333, 0.8333, 0.0674], ["C", 0.1667, 1.0, 0.0674], ["C", 0.3333, 0.3333, 0.0674], ["C", 0.5, 0.6667, 0.0674], ["C", 0.5, 0.1667, 0.0674], ["C", 0.6667, 0.5, 0.0674], ["C", 0.8333, 0.8333, 0.0674], ["C", 0.6667, 1.0, 0.0674], ["C", 0.8333, 0.3333, 0.0674], ["C", 0.0, 0.6667, 0.0674], ["C", 0.0, 0.1667, 0.0674], ["Si", 0.1667, 0.5, 0.108], ["Si", 0.3333, 0.8333, 0.108], ["Si", 0.1667, 1.0, 0.108], ["Si", 0.3333, 0.3333, 0.108], ["Si", 0.5, 0.6667, 0.108], ["Si", 0.5, 0.1667, 0.108], ["Si", 0.6667, 0.5, 0.108], ["Si", 0.8333, 0.8333, 0.108], ["Si", 0.6667, 1.0, 0.108], ["Si", 0.8333, 0.3333, 0.108], ["Si", 0.0, 0.6667, 0.108], ["Si", 0.0, 0.1667, 0.108], ["C", 0.1667, 0.6667, 0.1216], ["C", 0.3333, 0.0, 0.1216], ["C", 0.1667, 0.1667, 0.1216], ["C", 0.3333, 0.5, 0.1216], ["C", 0.5, 0.8333, 0.1216], ["C", 0.5, 0.3333, 0.1216], ["C", 0.6667, 0.6667, 0.1216], ["C", 0.8333, 0.0, 0.1216], ["C", 0.6667, 0.1667, 0.1216], ["C", 0.8333, 0.5, 0.1216], ["C", 0.0, 0.8333, 0.1216], ["C", 0.0, 0.3333, 0.1216], ["Si", 0.1667, 0.6667, 0.1621], ["Si", 0.3333, 0.0, 0.1621], ["Si", 0.1667, 0.1667, 0.1621], ["Si", 0.3333, 0.5, 0.1621], ["Si", 0.5, 0.8333, 0.1621], ["Si", 0.5, 0.3333, 0.1621], ["Si", 0.6667, 0.6667, 0.1621], ["Si", 0.8333, 0.0, 0.1621], ["Si", 0.6667, 0.1667, 0.1621], ["Si", 0.8333, 0.5, 0.1621], ["Si", 0.0, 0.8333, 0.1621], ["Si", 0.0, 0.3333, 0.1621], ["C", 1.0, 0.5, 0.1755], ["C", 0.1667, 0.8333, 0.1755], ["C", 0.0, 0.0, 0.1755], ["C", 0.1667, 0.3333, 0.1755], ["C", 0.3333, 0.6667, 0.1755], ["C", 0.3333, 0.1667, 0.1755], ["C", 0.5, 0.5, 0.1755], ["C", 0.6667, 0.8333, 0.1755], ["C", 0.5, 1.0, 0.1755], ["C", 0.6667, 0.3333, 0.1755], ["C", 0.8333, 0.6667, 0.1755], ["C", 0.8333, 0.1667, 0.1755], ["Si", 1.0, 0.5, 0.2161], ["Si", 0.1667, 0.8333, 0.2161], ["Si", 0.0, 0.0, 0.2161], ["Si", 0.1667, 0.3333, 0.2161], ["Si", 0.3333, 0.6667, 0.2161], ["Si", 0.3333, 0.1667, 0.2161], ["Si", 0.5, 0.5, 0.2161], ["Si", 0.6667, 0.8333, 0.2161], ["Si", 0.5, 1.0, 0.2161], ["Si", 0.6667, 0.3333, 0.2161], ["Si", 0.8333, 0.6667, 0.2161], ["Si", 0.8333, 0.1667, 0.2161], ["C", 0.1667, 0.6667, 0.2296], ["C", 0.3333, 0.0, 0.2296], ["C", 0.1667, 0.1667, 0.2296], ["C", 0.3333, 0.5, 0.2296], ["C", 0.5, 0.8333, 0.2296], ["C", 0.5, 0.3333, 0.2296], ["C", 0.6667, 0.6667, 0.2296], ["C", 0.8333, 0.0, 0.2296], ["C", 0.6667, 0.1667, 0.2296], ["C", 0.8333, 0.5, 0.2296], ["C", 0.0, 0.8333, 0.2296], ["C", 0.0, 0.3333, 0.2296], ["H", 0.1667, 0.6667, 0.2526], ["H", 0.3333, 0.0, 0.2526], ["H", 0.1667, 0.1667, 0.2526], ["H", 0.3333, 0.5, 0.2526], ["H", 0.5, 0.8333, 0.2526], ["H", 0.5, 0.3333, 0.2526], ["H", 0.6667, 0.6667, 0.2526], ["H", 0.8333, 0.0, 0.2526], ["H", 0.6667, 0.1667, 0.2526], ["H", 0.8333, 0.5, 0.2526], ["H", 0.0, 0.8333, 0.2526], ["H", 0.0, 0.3333, 0.2526], ["O", 0.3503, 0.0099, 0.9157], ["O", 0.3361, 0.7891, 0.7465], ["Sc", 0.8427, 0.5219, 0.6984], ["Sn", 0.2045, 0.1107, 0.7521], ["Sc", 0.3448, 0.5027, 0.6527], ["O", 0.5181, 0.6839, 0.6673], ["O", 0.0025, 0.1638, 0.6698], ["Sn", 0.479, 0.6476, 0.8869], ["Sn", 0.8787, 0.505, 0.7691], ["O", 0.4814, 0.9817, 0.8595], ["O", 0.8205, 0.6807, 0.622], ["O", 0.34, 0.1701, 0.964], ["Sc", 0.9702, 0.1585, 0.9359], ["Sc", 0.1618, 0.9963, 0.9339], ["O", 0.1467, 0.0032, 0.6772], ["Sn", 0.5815, 0.9441, 0.8275], ["O", 0.8206, 0.0839, 0.7217], ["Sc", 0.9781, 0.6514, 0.9352], ["O", 0.3084, 0.8216, 0.676], ["Sc", 0.7969, 0.8127, 0.9351], ["O", 0.4949, 0.4949, 0.9656], ["O", 0.9237, 0.419, 0.8523], ["O", 0.4856, 0.8157, 0.9063], ["O", 0.0449, 0.9271, 0.7349], ["O", 0.1747, 0.1821, 0.9158], ["Sn", 0.1471, 0.3365, 0.7735], ["O", 0.3453, 0.6656, 0.6235], ["O", 0.8244, 0.8751, 0.677], ["O", 0.6302, 0.3191, 0.8618], ["O", 0.9241, 0.6918, 0.6719], ["O", 0.4008, 0.829, 0.8035], ["Sc", 0.965, 0.2767, 0.8293], ["O", 0.9619, 0.1766, 0.7894], ["O", 0.0079, 0.5121, 0.9645], ["O", 0.9512, 0.3779, 0.748], ["O", 0.9891, 0.8304, 0.9183], ["Sc", 0.3478, 0.8288, 0.935], ["O", 0.2523, 0.5145, 0.7498], ["O", 0.5359, 0.1868, 0.6829], ["Sc", 0.2526, 0.6534, 0.7829], ["O", 0.6516, 0.0005, 0.6702], ["O", 0.1732, 0.4688, 0.6759], ["O", 0.7979, 0.3374, 0.7975], ["O", 0.3362, 0.1708, 0.6232], ["O", 0.1186, 0.2167, 0.7319], ["O", 0.7696, 0.096, 0.8487], ["Sc", 0.159, 0.8036, 0.7385], ["O", 0.5031, 0.4949, 0.6237], ["Sn", 0.5209, 0.311, 0.6541], ["Sn", 0.8161, 0.7677, 0.8289], ["O", 0.3448, 0.3209, 0.6682], ["O", 0.0951, 0.2686, 0.8557], ["Sn", 0.1686, 0.1549, 0.6494], ["O", 0.3247, 0.6659, 0.964], ["O", 0.8246, 0.9934, 0.9119], ["O", 0.8503, 0.1833, 0.6227], ["O", 0.1644, 0.6679, 0.9181], ["O", 0.777, 0.5239, 0.7367], ["O", 0.6708, 0.8411, 0.6227], ["O", 0.1715, 0.8415, 0.9633], ["Sc", 0.6713, 0.9891, 0.8875], ["O", 0.8408, 0.1687, 0.9649], ["O", 0.6558, 0.496, 0.6752], ["Sn", 0.717, 0.6858, 0.657], ["O", 0.6576, 0.3277, 0.6234], ["O", 0.6765, 0.832, 0.9649], ["Sn", 0.2577, 0.2924, 0.8771], ["Sc", 0.1152, 0.4781, 0.717], ["Sn", 0.4705, 0.8399, 0.6521], ["Sc", 0.4703, 0.9696, 0.7651], ["Sc", 0.8215, 0.0117, 0.6477], ["O", 0.6656, 0.3314, 0.9659], ["O", 0.2728, 0.2529, 0.7828], ["Sc", 0.9928, 0.3533, 0.6523], ["O", 0.6495, 0.6609, 0.9076], ["O", 0.6481, 0.1576, 0.9046], ["Sc", 0.1577, 0.4988, 0.9366], ["O", 0.7742, 0.6066, 0.8561], ["O", 0.6018, 0.7961, 0.8537], ["O", 0.0034, 0.0074, 0.9631], ["O", 0.8058, 0.5931, 0.8016], ["O", 0.3123, 0.4766, 0.9102], ["O", 0.0657, 0.6336, 0.7109], ["O", 0.1711, 0.3322, 0.6237], ["Sn", 0.7737, 0.4433, 0.8321], ["O", 0.315, 0.0142, 0.7549], ["O", 0.8382, 0.6747, 0.9641], ["Sn", 0.4581, 0.1323, 0.8792], ["Sc", 0.9614, 0.0265, 0.7072], ["O", 0.4866, 0.3054, 0.9119], ["Sc", 0.8088, 0.165, 0.7619], ["Sn", 0.1288, 0.8155, 0.6642], ["O", 0.0015, 0.0137, 0.6224], ["Sc", 0.6502, 0.488, 0.8909], ["O", 0.2987, 0.1444, 0.8616], ["O", 0.0782, 0.677, 0.7731], ["O", 0.8605, 0.3417, 0.6861], ["Sn", 0.6863, 0.1496, 0.7001], ["O", 0.9965, 0.3329, 0.9143], ["O", 0.4929, 0.9973, 0.9644], ["Sc", 0.8461, 0.3415, 0.8919], ["O", 0.4903, 0.9847, 0.6225], ["O", 0.1704, 0.3369, 0.9638], ["O", 0.6203, 0.1341, 0.7403], ["O", 0.4516, 0.4719, 0.8653], ["Sc", 0.3575, 0.3499, 0.94], ["O", 0.6579, 0.0166, 0.7883], ["O", 0.8237, 0.4953, 0.9093], ["Sc", 0.5407, 0.1784, 0.9405], ["O", 0.1628, 0.84, 0.6227], ["O", 0.1434, 0.4629, 0.805], ["O", 0.0066, 0.4955, 0.6235]]}, "structure_after_r2scan": {"lattice_angstrom": [[9.228, 5.328, 0.0], [-9.228, 5.328, 0.0], [0.0, 0.0, 46.607]], "sites_fractional": [["Si", 0.0006, 0.5008, 0.5894], ["Si", 0.1659, 0.8339, 0.588], ["Si", 0.0003, 0.0, 0.5873], ["Si", 0.1665, 0.3327, 0.588], ["Si", 0.3335, 0.6668, 0.5884], ["Si", 0.3354, 0.1661, 0.5878], ["Si", 0.5024, 0.5009, 0.5887], ["Si", 0.6659, 0.832, 0.5871], ["Si", 0.4987, 0.997, 0.5884], ["Si", 0.6654, 0.3324, 0.5892], ["Si", 0.8316, 0.6681, 0.5885], ["Si", 0.8347, 0.1697, 0.588], ["C", 0.1667, 0.6667, 0.575], ["C", 0.3335, 0.9997, 0.5744], ["C", 0.1678, 0.1666, 0.5746], ["C", 0.3334, 0.4992, 0.5752], ["C", 0.4992, 0.8315, 0.5742], ["C", 0.4999, 0.3334, 0.5747], ["C", 0.665, 0.6658, 0.574], ["C", 0.8327, 0.0002, 0.5745], ["C", 0.6658, 0.1659, 0.5751], ["C", 0.8326, 0.4997, 0.5756], ["C", 0.999, 0.8329, 0.5743], ["C", 0.0012, 0.3342, 0.5744], ["Si", 0.1668, 0.6668, 0.5345], ["Si", 0.3337, 0.0003, 0.5342], ["Si", 0.1672, 0.1669, 0.5341], ["Si", 0.3336, 0.5001, 0.5344], ["Si", 0.4999, 0.8331, 0.5341], ["Si", 0.5004, 0.3337, 0.5343], ["Si", 0.6664, 0.6664, 0.534], ["Si", 0.8333, 0.0002, 0.5341], ["Si", 0.6667, 0.1668, 0.5345], ["Si", 0.8335, 0.5001, 0.5348], ["Si", 1.0, 0.8333, 0.5341], ["Si", 0.0005, 0.334, 0.5342], ["C", 0.1667, 0.5, 0.5206], ["C", 0.3333, 0.8333, 0.5206], ["C", 0.1667, 1.0, 0.5206], ["C", 0.3333, 0.3333, 0.5206], ["C", 0.5, 0.6667, 0.5206], ["C", 0.5, 0.1667, 0.5206], ["C", 0.6667, 0.5, 0.5206], ["C", 0.8333, 0.8333, 0.5206], ["C", 0.6667, 1.0, 0.5206], ["C", 0.8333, 0.3333, 0.5206], ["C", 0.0, 0.6667, 0.5206], ["C", 0.0, 0.1667, 0.5206], ["Si", 0.1667, 0.5, 0.4799], ["Si", 0.3333, 0.8333, 0.4799], ["Si", 0.1667, 1.0, 0.4799], ["Si", 0.3333, 0.3333, 0.4799], ["Si", 0.5, 0.6667, 0.4799], ["Si", 0.5, 0.1667, 0.4799], ["Si", 0.6667, 0.5, 0.4799], ["Si", 0.8333, 0.8333, 0.4799], ["Si", 0.6667, 1.0, 0.4799], ["Si", 0.8333, 0.3333, 0.4799], ["Si", 0.0, 0.6667, 0.4799], ["Si", 0.0, 0.1667, 0.4799], ["C", 0.1667, 0.6667, 0.4664], ["C", 0.3333, 0.0, 0.4664], ["C", 0.1667, 0.1667, 0.4664], ["C", 0.3333, 0.5, 0.4664], ["C", 0.5, 0.8333, 0.4664], ["C", 0.5, 0.3333, 0.4664], ["C", 0.6667, 0.6667, 0.4664], ["C", 0.8333, 0.0, 0.4664], ["C", 0.6667, 0.1667, 0.4664], ["C", 0.8333, 0.5, 0.4664], ["C", 0.0, 0.8333, 0.4664], ["C", 0.0, 0.3333, 0.4664], ["Si", 0.1667, 0.6667, 0.4259], ["Si", 0.3333, 0.0, 0.4259], ["Si", 0.1667, 0.1667, 0.4259], ["Si", 0.3333, 0.5, 0.4259], ["Si", 0.5, 0.8333, 0.4259], ["Si", 0.5, 0.3333, 0.4259], ["Si", 0.6667, 0.6667, 0.4259], ["Si", 0.8333, 0.0, 0.4259], ["Si", 0.6667, 0.1667, 0.4259], ["Si", 0.8333, 0.5, 0.4259], ["Si", 0.0, 0.8333, 0.4259], ["Si", 0.0, 0.3333, 0.4259], ["C", 1.0, 0.5, 0.4125], ["C", 0.1667, 0.8333, 0.4125], ["C", 0.0, 0.0, 0.4125], ["C", 0.1667, 0.3333, 0.4125], ["C", 0.3333, 0.6667, 0.4125], ["C", 0.3333, 0.1667, 0.4125], ["C", 0.5, 0.5, 0.4125], ["C", 0.6667, 0.8333, 0.4125], ["C", 0.5, 1.0, 0.4125], ["C", 0.6667, 0.3333, 0.4125], ["C", 0.8333, 0.6667, 0.4125], ["C", 0.8333, 0.1667, 0.4125], ["Si", 1.0, 0.5, 0.3719], ["Si", 0.1667, 0.8333, 0.3719], ["Si", 0.0, 0.0, 0.3719], ["Si", 0.1667, 0.3333, 0.3719], ["Si", 0.3333, 0.6667, 0.3719], ["Si", 0.3333, 0.1667, 0.3719], ["Si", 0.5, 0.5, 0.3719], ["Si", 0.6667, 0.8333, 0.3719], ["Si", 0.5, 1.0, 0.3719], ["Si", 0.6667, 0.3333, 0.3719], ["Si", 0.8333, 0.6667, 0.3719], ["Si", 0.8333, 0.1667, 0.3719], ["C", 0.1667, 0.6667, 0.3584], ["C", 0.3333, 0.0, 0.3584], ["C", 0.1667, 0.1667, 0.3584], ["C", 0.3333, 0.5, 0.3584], ["C", 0.5, 0.8333, 0.3584], ["C", 0.5, 0.3333, 0.3584], ["C", 0.6667, 0.6667, 0.3584], ["C", 0.8333, 0.0, 0.3584], ["C", 0.6667, 0.1667, 0.3584], ["C", 0.8333, 0.5, 0.3584], ["C", 0.0, 0.8333, 0.3584], ["C", 0.0, 0.3333, 0.3584], ["H", 0.1667, 0.6667, 0.3354], ["H", 0.3333, 0.0, 0.3354], ["H", 0.1667, 0.1667, 0.3354], ["H", 0.3333, 0.5, 0.3354], ["H", 0.5, 0.8333, 0.3354], ["H", 0.5, 0.3333, 0.3354], ["H", 0.6667, 0.6667, 0.3354], ["H", 0.8333, 0.0, 0.3354], ["H", 0.6667, 0.1667, 0.3354], ["H", 0.8333, 0.5, 0.3354], ["H", 0.0, 0.8333, 0.3354], ["H", 0.0, 0.3333, 0.3354], ["Si", 1.0, 0.5015, 0.9994], ["Si", 0.1675, 0.8345, 0.9988], ["Si", 0.9997, 0.001, 0.9987], ["Si", 0.1669, 0.3342, 0.9994], ["Si", 0.3329, 0.6662, 0.999], ["Si", 0.3354, 0.1672, 0.9996], ["Si", 0.5011, 0.5007, 0.9997], ["Si", 0.6682, 0.8332, 0.9989], ["Si", 0.5006, 0.9988, 0.9995], ["Si", 0.6682, 0.3343, 0.9999], ["Si", 0.8324, 0.667, 0.9988], ["Si", 0.8341, 0.1669, 0.9991], ["C", 0.1659, 0.6673, 0.0134], ["C", 0.3328, 0.9993, 0.0133], ["C", 0.1665, 0.1662, 0.0128], ["C", 0.3319, 0.4994, 0.0135], ["C", 0.4992, 0.8313, 0.013], ["C", 0.4994, 0.3319, 0.0139], ["C", 0.6661, 0.6648, 0.0137], ["C", 0.8332, 0.9985, 0.0136], ["C", 0.6659, 0.1644, 0.0136], ["C", 0.8329, 0.5003, 0.0134], ["C", 0.9993, 0.8333, 0.0128], ["C", 0.9998, 0.3337, 0.0133], ["Si", 0.1672, 0.6674, 0.0536], ["Si", 0.3336, 0.0002, 0.0536], ["Si", 0.167, 0.1669, 0.0535], ["Si", 0.3335, 0.5004, 0.0537], ["Si", 0.5004, 0.8333, 0.0535], ["Si", 0.5003, 0.3335, 0.0539], ["Si", 0.6672, 0.667, 0.0537], ["Si", 0.8339, 0.0003, 0.0536], ["Si", 0.667, 0.1666, 0.0537], ["Si", 0.8338, 0.5008, 0.0536], ["Si", 0.0003, 0.8339, 0.0533], ["Si", 0.0005, 0.334, 0.0535], ["C", 0.1667, 0.5, 0.0674], ["C", 0.3333, 0.8333, 0.0674], ["C", 0.1667, 1.0, 0.0674], ["C", 0.3333, 0.3333, 0.0674], ["C", 0.5, 0.6667, 0.0674], ["C", 0.5, 0.1667, 0.0674], ["C", 0.6667, 0.5, 0.0674], ["C", 0.8333, 0.8333, 0.0674], ["C", 0.6667, 1.0, 0.0674], ["C", 0.8333, 0.3333, 0.0674], ["C", 0.0, 0.6667, 0.0674], ["C", 0.0, 0.1667, 0.0674], ["Si", 0.1667, 0.5, 0.108], ["Si", 0.3333, 0.8333, 0.108], ["Si", 0.1667, 1.0, 0.108], ["Si", 0.3333, 0.3333, 0.108], ["Si", 0.5, 0.6667, 0.108], ["Si", 0.5, 0.1667, 0.108], ["Si", 0.6667, 0.5, 0.108], ["Si", 0.8333, 0.8333, 0.108], ["Si", 0.6667, 1.0, 0.108], ["Si", 0.8333, 0.3333, 0.108], ["Si", 0.0, 0.6667, 0.108], ["Si", 0.0, 0.1667, 0.108], ["C", 0.1667, 0.6667, 0.1216], ["C", 0.3333, 0.0, 0.1216], ["C", 0.1667, 0.1667, 0.1216], ["C", 0.3333, 0.5, 0.1216], ["C", 0.5, 0.8333, 0.1216], ["C", 0.5, 0.3333, 0.1216], ["C", 0.6667, 0.6667, 0.1216], ["C", 0.8333, 0.0, 0.1216], ["C", 0.6667, 0.1667, 0.1216], ["C", 0.8333, 0.5, 0.1216], ["C", 0.0, 0.8333, 0.1216], ["C", 0.0, 0.3333, 0.1216], ["Si", 0.1667, 0.6667, 0.1621], ["Si", 0.3333, 0.0, 0.1621], ["Si", 0.1667, 0.1667, 0.1621], ["Si", 0.3333, 0.5, 0.1621], ["Si", 0.5, 0.8333, 0.1621], ["Si", 0.5, 0.3333, 0.1621], ["Si", 0.6667, 0.6667, 0.1621], ["Si", 0.8333, 0.0, 0.1621], ["Si", 0.6667, 0.1667, 0.1621], ["Si", 0.8333, 0.5, 0.1621], ["Si", 0.0, 0.8333, 0.1621], ["Si", 0.0, 0.3333, 0.1621], ["C", 1.0, 0.5, 0.1755], ["C", 0.1667, 0.8333, 0.1755], ["C", 0.0, 0.0, 0.1755], ["C", 0.1667, 0.3333, 0.1755], ["C", 0.3333, 0.6667, 0.1755], ["C", 0.3333, 0.1667, 0.1755], ["C", 0.5, 0.5, 0.1755], ["C", 0.6667, 0.8333, 0.1755], ["C", 0.5, 1.0, 0.1755], ["C", 0.6667, 0.3333, 0.1755], ["C", 0.8333, 0.6667, 0.1755], ["C", 0.8333, 0.1667, 0.1755], ["Si", 1.0, 0.5, 0.2161], ["Si", 0.1667, 0.8333, 0.2161], ["Si", 0.0, 0.0, 0.2161], ["Si", 0.1667, 0.3333, 0.2161], ["Si", 0.3333, 0.6667, 0.2161], ["Si", 0.3333, 0.1667, 0.2161], ["Si", 0.5, 0.5, 0.2161], ["Si", 0.6667, 0.8333, 0.2161], ["Si", 0.5, 1.0, 0.2161], ["Si", 0.6667, 0.3333, 0.2161], ["Si", 0.8333, 0.6667, 0.2161], ["Si", 0.8333, 0.1667, 0.2161], ["C", 0.1667, 0.6667, 0.2296], ["C", 0.3333, 0.0, 0.2296], ["C", 0.1667, 0.1667, 0.2296], ["C", 0.3333, 0.5, 0.2296], ["C", 0.5, 0.8333, 0.2296], ["C", 0.5, 0.3333, 0.2296], ["C", 0.6667, 0.6667, 0.2296], ["C", 0.8333, 0.0, 0.2296], ["C", 0.6667, 0.1667, 0.2296], ["C", 0.8333, 0.5, 0.2296], ["C", 0.0, 0.8333, 0.2296], ["C", 0.0, 0.3333, 0.2296], ["H", 0.1667, 0.6667, 0.2526], ["H", 0.3333, 0.0, 0.2526], ["H", 0.1667, 0.1667, 0.2526], ["H", 0.3333, 0.5, 0.2526], ["H", 0.5, 0.8333, 0.2526], ["H", 0.5, 0.3333, 0.2526], ["H", 0.6667, 0.6667, 0.2526], ["H", 0.8333, 0.0, 0.2526], ["H", 0.6667, 0.1667, 0.2526], ["H", 0.8333, 0.5, 0.2526], ["H", 0.0, 0.8333, 0.2526], ["H", 0.0, 0.3333, 0.2526], ["O", 0.3452, 0.0038, 0.9161], ["O", 0.3161, 0.7553, 0.748], ["Sc", 0.8362, 0.5061, 0.6972], ["Sn", 0.1991, 0.0868, 0.7506], ["Sc", 0.3367, 0.4981, 0.6529], ["O", 0.5076, 0.6799, 0.6679], ["O", 0.9978, 0.1533, 0.6701], ["Sn", 0.4676, 0.6357, 0.8873], ["Sn", 0.8615, 0.4622, 0.7672], ["O", 0.4678, 0.9671, 0.8598], ["O", 0.8252, 0.6794, 0.6226], ["O", 0.3376, 0.1669, 0.964], ["Sc", 0.9662, 0.1515, 0.9354], ["Sc", 0.1569, 0.9895, 0.9342], ["O", 0.1448, 0.002, 0.677], ["Sn", 0.5626, 0.9204, 0.828], ["O", 0.8119, 0.056, 0.721], ["Sc", 0.9699, 0.642, 0.9345], ["O", 0.3046, 0.8189, 0.6767], ["Sc", 0.7887, 0.8031, 0.9343], ["O", 0.4915, 0.49, 0.9656], ["O", 0.9127, 0.3994, 0.8519], ["O", 0.481, 0.8056, 0.9077], ["O", 0.0379, 0.9023, 0.7339], ["O", 0.1702, 0.1759, 0.9162], ["Sn", 0.1319, 0.304, 0.7737], ["O", 0.3411, 0.6636, 0.6237], ["O", 0.817, 0.8562, 0.6749], ["O", 0.6197, 0.3035, 0.8615], ["O", 0.9374, 0.6846, 0.6744], ["O", 0.382, 0.8023, 0.8044], ["Sc", 0.9495, 0.2499, 0.8291], ["O", 0.9489, 0.1433, 0.7905], ["O", 0.0032, 0.5081, 0.9647], ["O", 0.9349, 0.3343, 0.7492], ["O", 0.9831, 0.8238, 0.9187], ["Sc", 0.3441, 0.8234, 0.9353], ["O", 0.2321, 0.4834, 0.7505], ["O", 0.5422, 0.1878, 0.6844], ["Sc", 0.2342, 0.622, 0.7839], ["O", 0.6478, 0.9917, 0.6701], ["O", 0.166, 0.4575, 0.6758], ["O", 0.7875, 0.3041, 0.7982], ["O", 0.3357, 0.1692, 0.6235], ["O", 0.1074, 0.1898, 0.7317], ["O", 0.7529, 0.0752, 0.8483], ["Sc", 0.1394, 0.7687, 0.7397], ["O", 0.5088, 0.5042, 0.6241], ["Sn", 0.519, 0.3038, 0.6548], ["Sn", 0.785, 0.7238, 0.82], ["O", 0.344, 0.3177, 0.6682], ["O", 0.0753, 0.2474, 0.8582], ["Sn", 0.167, 0.1534, 0.6491], ["O", 0.3204, 0.6616, 0.9643], ["O", 0.8177, 0.985, 0.9124], ["O", 0.8467, 0.1764, 0.6229], ["O", 0.1592, 0.6632, 0.9185], ["O", 0.7547, 0.4764, 0.7355], ["O", 0.6667, 0.8319, 0.6227], ["O", 0.169, 0.8385, 0.9636], ["Sc", 0.6621, 0.9753, 0.8874], ["O", 0.8383, 0.1625, 0.9651], ["O", 0.6554, 0.495, 0.6739], ["Sn", 0.6925, 0.6735, 0.6532], ["O", 0.6557, 0.3255, 0.6239], ["O", 0.6726, 0.8264, 0.965], ["Sn", 0.2476, 0.2795, 0.8768], ["Sc", 0.0941, 0.437, 0.7169], ["Sn", 0.4641, 0.8363, 0.6521], ["Sc", 0.455, 0.9371, 0.7649], ["Sc", 0.8194, 0.0035, 0.6474], ["O", 0.6629, 0.3264, 0.9657], ["O", 0.2596, 0.2223, 0.7824], ["Sc", 0.9879, 0.3458, 0.6514], ["O", 0.6412, 0.6491, 0.9071], ["O", 0.6418, 0.1468, 0.9047], ["Sc", 0.1527, 0.4931, 0.9367], ["O", 0.7637, 0.5881, 0.852], ["O", 0.581, 0.779, 0.855], ["O", 0.002, 0.0043, 0.9633], ["O", 0.7737, 0.5465, 0.7979], ["O", 0.3057, 0.4711, 0.911], ["O", 0.0451, 0.591, 0.7154], ["O", 0.1689, 0.3294, 0.6239], ["Sn", 0.7609, 0.4156, 0.8307], ["O", 0.2978, 0.9811, 0.7571], ["O", 0.8339, 0.6695, 0.9641], ["Sn", 0.4495, 0.1203, 0.879], ["Sc", 0.9547, 0.0006, 0.7056], ["O", 0.4832, 0.2997, 0.9117], ["Sc", 0.7956, 0.1225, 0.7619], ["Sn", 0.13, 0.8175, 0.663], ["O", 0.0015, 0.0113, 0.6224], ["Sc", 0.6445, 0.4805, 0.8887], ["O", 0.2896, 0.1321, 0.8619], ["O", 0.0549, 0.6399, 0.7749], ["O", 0.8612, 0.3255, 0.6871], ["Sn", 0.6841, 0.1355, 0.7009], ["O", 0.9894, 0.3273, 0.9152], ["O", 0.4901, 0.9945, 0.9646], ["Sc", 0.839, 0.3307, 0.8918], ["O", 0.4909, 0.9838, 0.6228], ["O", 0.1682, 0.3335, 0.964], ["O", 0.6089, 0.1022, 0.7406], ["O", 0.4389, 0.4592, 0.8654], ["Sc", 0.3546, 0.3455, 0.9395], ["O", 0.6411, 0.9811, 0.7887], ["O", 0.8173, 0.488, 0.9082], ["Sc", 0.5365, 0.1743, 0.94], ["O", 0.1674, 0.8419, 0.6223], ["O", 0.1299, 0.4292, 0.8058], ["O", 0.0046, 0.4931, 0.6239]]}, "definitions": "The barrier for holes is the channel's valence edge less the insulator's, and that for electrons is the insulator's conduction edge less the channel's. By our own rule, the glass's valence edge passes over one filled level for every 20 anions, which in oxides usually puts it 0.2 to 0.7 eV under the highest, and with nitrogen can put it further. Its conduction edge passes over up to as many empty levels that are spread over fewer than ten atoms.", "notes_on_the_results": {"why_null": "Most of this design's stacks have no gap, so charge can cross their interfaces and pin the line-up. The mean barriers are left null, as are those of each stack with no gap."}, "run_times": ["r²SCAN and HSE06 on the channel's crystal (8 atoms): 8 s on 16 vCPUs (Intel Xeon).", "melt, quench and vibrations of the glass with PET-MAD, 6 runs (108 atoms): 2,103 to 2,204 s each on 4 vCPUs (AMD EPYC).", "r²SCAN relaxation of the glass in the DFT code, 6 runs (108 atoms): 97 to 537 s each on 16 vCPUs (AMD EPYC).", "levels of the glass in the DFT code, once with HSE06 and twice with dielectric-dependent PBE0, 6 runs (108 atoms): 332 to 601 s each on 16 vCPUs (AMD EPYC, Intel Xeon).", "melt and quench of the insulator on the channel with PET-MAD, 10 runs (280 atoms): 701 to 1,412 s each on 16 vCPUs (AMD EPYC, Intel Xeon).", "r²SCAN relaxation of the stack in the DFT code, 10 runs (376 atoms): 295 to 664 s each on 16 vCPUs (AMD EPYC, Intel Xeon)."]}